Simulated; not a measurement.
{"material": "amorphous SiO₂/largely crystalline HfO₂ with an oxide layer of 50% Dy and 50% Hg", "family": "dipole layers between amorphous silica and largely crystalline hafnia", "design": {"dopant": "Hg", "codopant": "Dy", "share": 50}, "added_cations_1e14_per_cm2": {"Dy": 3.63, "Hg": 3.63}, "method": "Learned potentials made this structure. NEP89 quenched the two films, and PET-MAD relaxed them, and then, with every mass set to 25 u, melted the middle of the stack at 5000 K, held it at 3200 K for 4.5 ps, cooled it to 1400 K in 9 ps and then to 100 K, and relaxed it. r²SCAN in our DFT code at 500 eV (PAW, Γ point, dipole correction) then relaxed it for up to 12 steps, towards 0.12 eV/Å. Atoms tagged 0 stayed where the potentials put them, and those tagged 2 moved as one body. The undoped stacks' and crystalline oxides' values were calculated beforehand in our DFT code, with the same PAW files. A threshold shift is the vacuum step of a blank, which is the same stack with a layer of HfO₂, less this stack's. The learned potential is poor for open 4f shells, so it melted Y in place of Dy, and only the DFT relaxation tells the two apart. There Dy is trivalent, with its 4f electrons held in the core, so their levels are left out of the gap.", "check_against_measurements": "This method missed its check: for six elements, differences between mean shifts were 0.32 V off, where 0.25 was allowed and predicting no change gives 0.44. That supports a large change's direction, and not its size. The other quantities are unchecked. Measured with Dy alone, in other stacks: about −0.25 V from a 1 nm cap, of which an unknown share reached the interface (Van Elshocht et al., Journal of Vacuum Science and Technology B 27, 209, 2009). No measured shift was compared for Hg.", "limits": "There is no silicon channel, gate metal or fixed charge, and the layer was put at the interface by hand. The potentials have no explicit long-range electrostatics. PET-MAD's energies favour large dipoles more than r²SCAN's do, so it probably exaggerates differences between layers. The slab's free faces can set its gap. The melt's height is fixed by an assumed volume for each oxide, which the added thickness mostly repeats.", "note": "This is one small glass. Its step scatters from glass to glass by 0.6 to 1.2 V, depending on the layer, so only the mean of many is a prediction. A state's shares are as our DFT code divides it among the atoms, and another division would give other shares.", "caution": "Some of these results are doubtful; see the notes after them.", "zero_of_the_shifts": "The blank only adds HfO₂ to HfO₂, which should shift nothing, yet its vacuum step lies 0.26 ± 0.05 V from that of the stack with no layer, for an unknown cause. So the zero of these shifts is unsure by about that much, and those from the blank were mostly more negative than the measured ones.", "r2SCAN": {"vacuum_step_hafnia_less_silica_eV": -0.742, "slab_gap_eV": 1.707, "highest_filled_state_shares": {"O": 0.94, "Si": 0.01, "Hf": 0.03, "Hg": 0.02, "Dy": 0.01}, "lowest_empty_state_shares": {"O": 0.45, "Si": 0.03, "Hf": 0.01, "Hg": 0.5, "Dy": 0.01}, "threshold_shift_V": -1.08, "largest_force_left_eV_per_angstrom": 1.092, "dopants": {"Dy": {"effective_coordination_number": 5.03, "oxygen_bond_angstrom": 2.252, "share_of_its_oxygens_on_Si": 0.35, "share_of_its_oxygens_on_Hf": 0.7}, "Hg": {"effective_coordination_number": 3.19, "oxygen_bond_angstrom": 2.177, "share_of_its_oxygens_on_Si": 0.92, "share_of_its_oxygens_on_Hf": 0.33}}, "Si_O_Si_bridges": 39, "oxygens_on_one_Si": 18, "O_O_bonds": 0}, "structure_from_the_learned_potentials": {"cell_angstrom": [10.5, 10.5, 29.0], "elements": "O O Si O O O O O O Si Si Si Si O O Si O Si O O O Si Si O O Si O O Si O O O O Si O Si Si O O Si O O O O O O O O Si O O O Si O O O O Si Si Si Si O Si Si O O O O O Si O O Hf O O Hf O Hf Hf O O O Hf Hf O O Hf O Hf O Hf O O O Hf O Hf O O O O O Hf O O O O O O O O O O O O O O O O Hf O O Hf Hf O O O Hf O O Hf Hf O O O Hf O O Hf Hf O Hf Hf Hf O O O Hg Dy O O Dy O Dy O Dy O O Hg Hg O Hg", "tags": "110010010100100011101110111010101001111001101001011001010110000100111010212121212121211122222212111112212222111211112111111211222211222212212122111111111111111111", "positions_angstrom": [[8.709, 0.844, 11.597], [4.254, 8.444, 9.964], [0.344, 5.976, 6.249], [9.718, 9.804, 5.438], [2.984, 2.132, 8.818], [4.152, 6.838, 7.936], [7.251, 0.693, 5.322], [9.97, 0.254, 13.98], [0.529, 8.757, 7.556], [8.352, 9.928, 10.819], [0.458, 9.596, 8.928], [3.5, 6.407, 6.509], [1.431, 4.786, 13.882], [6.832, 5.11, 6.799], [0.654, 3.058, 7.981], [5.507, 4.121, 6.668], [7.109, 10.26, 9.793], [0.748, 7.111, 12.04], [8.161, 5.608, 9.218], [6.113, 8.684, 7.942], [4.352, 0.449, 16.151], [4.246, 3.058, 9.422], [9.056, 5.592, 10.58], [4.323, 5.068, 6.052], [7.802, 1.803, 13.975], [3.355, 9.692, 15.81], [1.535, 4.05, 12.394], [5.189, 3.599, 8.176], [1.372, 2.014, 8.973], [5.562, 2.706, 5.796], [10.129, 2.531, 12.822], [8.28, 10.356, 7.525], [5.147, 2.196, 10.424], [6.818, 10.139, 8.208], [4.544, 0.043, 5.406], [5.379, 1.402, 17.008], [0.352, 3.28, 11.601], [4.073, 8.737, 14.678], [9.621, 9.442, 9.876], [5.759, 1.071, 5.959], [3.595, 9.379, 7.556], [2.311, 7.334, 11.529], [3.499, 4.342, 10.114], [9.48, 6.137, 7.179], [5.465, 2.794, 16.18], [8.721, 3.647, 7.529], [3.735, 7.748, 5.547], [1.721, 9.142, 9.792], [0.486, 8.895, 5.922], [9.698, 4.128, 10.835], [10.353, 6.565, 10.772], [1.92, 6.02, 6.727], [4.563, 8.34, 8.36], [0.109, 8.467, 12.583], [1.916, 9.595, 5.478], [2.907, 5.022, 14.445], [0.292, 7.362, 5.353], [2.878, 8.712, 10.809], [7.06, 5.716, 12.924], [8.717, 0.44, 6.054], [3.476, 9.358, 5.928], [0.119, 4.393, 5.77], [10.071, 3.192, 6.765], [9.091, 1.343, 13.12], [9.642, 1.796, 6.052], [0.574, 0.648, 8.552], [3.127, 9.885, 11.899], [1.009, 2.268, 10.535], [6.976, 4.132, 13.124], [8.234, 5.179, 7.666], [7.862, 8.983, 12.012], [5.866, 0.78, 7.555], [6.661, 5.691, 22.151], [2.668, 2.96, 19.598], [4.912, 6.805, 21.86], [7.448, 9.167, 16.945], [6.66, 4.318, 23.623], [4.549, 3.508, 19.679], [1.413, 3.028, 23.251], [6.71, 0.423, 20.08], [3.163, 4.319, 23.622], [7.418, 2.868, 19.329], [8.412, 8.278, 23.247], [0.189, 3.459, 16.894], [1.414, 9.533, 21.665], [10.084, 0.96, 20.031], [8.488, 4.477, 19.196], [10.496, 3.431, 19.025], [3.161, 5.691, 22.149], [3.161, 9.568, 23.623], [10.162, 0.445, 22.147], [10.162, 4.321, 23.624], [3.162, 1.878, 23.678], [6.662, 7.128, 23.676], [2.176, 8.634, 18.883], [1.413, 4.282, 21.668], [5.518, 7.19, 14.956], [6.991, 5.717, 19.894], [9.362, 9.169, 15.995], [0.679, 6.168, 13.374], [8.767, 4.334, 17.155], [8.41, 4.283, 21.668], [8.412, 3.027, 23.251], [3.968, 8.017, 19.476], [10.162, 1.879, 23.675], [3.161, 7.127, 23.674], [4.912, 1.556, 21.861], [10.162, 7.13, 23.675], [6.404, 8.233, 20.023], [2.897, 8.851, 17.092], [7.452, 7.28, 17.736], [8.41, 9.532, 21.663], [5.791, 5.209, 15.27], [0.846, 10.077, 18.226], [1.78, 4.628, 17.444], [5.053, 4.772, 18.32], [8.411, 6.807, 21.86], [3.284, 5.353, 20.113], [8.595, 9.639, 18.556], [1.396, 1.426, 19.199], [3.002, 0.111, 19.884], [4.65, 6.825, 16.729], [0.198, 0.108, 16.419], [6.661, 0.442, 22.151], [1.436, 1.848, 17.218], [1.266, 6.972, 18.838], [10.161, 9.571, 23.617], [1.413, 8.278, 23.247], [4.911, 9.529, 21.666], [1.413, 1.559, 21.86], [8.328, 1.115, 18.934], [1.431, 5.031, 19.394], [4.913, 4.28, 21.666], [6.663, 1.878, 23.677], [6.662, 9.569, 23.622], [4.912, 8.275, 23.25], [5.585, 9.092, 17.783], [8.412, 1.558, 21.86], [3.161, 0.442, 22.152], [5.565, 6.918, 18.605], [1.411, 6.808, 21.859], [5.087, 9.824, 19.548], [10.161, 5.693, 22.152], [4.913, 3.026, 23.249], [1.919, 10.317, 15.272], [5.549, 6.468, 12.848], [6.893, 0.755, 17.164], [1.41, 10.353, 12.992], [8.811, 8.449, 13.889], [0.486, 4.027, 14.978], [6.809, 8.724, 15.066], [3.969, 4.666, 16.337], [4.832, 1.69, 18.526], [8.436, 7.843, 19.776], [7.925, 6.049, 11.614], [7.292, 3.707, 15.345], [9.44, 1.583, 17.066], [7.745, 6.493, 14.167], [5.231, 10.277, 13.108], [4.352, 5.402, 11.547], [9.935, 5.751, 20.046], [6.216, 2.101, 12.221]]}, "structure_after_r2SCAN": {"cell_angstrom": [10.5, 10.5, 29.0], "elements": "O O Si O O O O O O Si Si Si Si O O Si O Si O O O Si Si O O Si O O Si O O O O Si O Si Si O O Si O O O O O O O O Si O O O Si O O O O Si Si Si Si O Si Si O O O O O Si O O Hf O O Hf O Hf Hf O O O Hf Hf O O Hf O Hf O Hf O O O Hf O Hf O O O O O Hf O O O O O O O O O O O O O O O O Hf O O Hf Hf O O O Hf O O Hf Hf O O O Hf O O Hf Hf O Hf Hf Hf O O O Hg Dy O O Dy O Dy O Dy O O Hg Hg O Hg", "tags": "110010010100100011101110111010101001111001101001011001010110000100111010212121212121211122222212111112212222111211112111111211222211222212212122111111111111111111", "positions_angstrom": [[8.921, 0.688, 11.415], [4.288, 8.421, 9.953], [0.344, 5.976, 6.249], [9.718, 9.804, 5.438], [2.975, 2.112, 8.794], [4.152, 6.838, 7.936], [7.251, 0.693, 5.322], [10.001, 0.416, 13.871], [0.529, 8.757, 7.556], [8.368, 9.835, 10.711], [0.458, 9.596, 8.928], [3.5, 6.407, 6.509], [1.224, 4.93, 13.691], [6.832, 5.11, 6.799], [0.654, 3.058, 7.981], [5.507, 4.121, 6.668], [7.086, 10.281, 9.787], [0.722, 7.216, 11.859], [8.073, 5.702, 9.194], [6.113, 8.684, 7.942], [4.226, 0.339, 15.571], [4.243, 3.01, 9.394], [9.077, 5.657, 10.477], [4.323, 5.068, 6.052], [7.57, 1.628, 13.536], [3.331, 9.465, 15.476], [1.283, 4.255, 12.187], [5.189, 3.599, 8.176], [1.366, 2.01, 8.964], [5.562, 2.706, 5.796], [9.872, 2.663, 12.632], [8.28, 10.356, 7.525], [5.109, 2.029, 10.333], [6.818, 10.139, 8.208], [4.544, 0.043, 5.406], [5.232, 1.216, 16.514], [0.204, 3.342, 11.44], [4.12, 8.4, 14.517], [9.564, 9.288, 9.734], [5.759, 1.071, 5.959], [3.595, 9.379, 7.556], [2.316, 7.363, 11.473], [3.535, 4.24, 10.187], [9.48, 6.137, 7.179], [5.217, 2.647, 15.75], [8.721, 3.647, 7.529], [3.735, 7.748, 5.547], [1.738, 9.265, 9.858], [0.486, 8.895, 5.922], [9.617, 4.139, 10.542], [10.421, 6.582, 10.578], [1.92, 6.02, 6.727], [4.563, 8.34, 8.36], [0.073, 8.619, 12.287], [1.916, 9.595, 5.478], [2.722, 5.09, 14.182], [0.292, 7.362, 5.353], [2.93, 8.728, 10.793], [7.116, 5.681, 12.865], [8.717, 0.44, 6.054], [3.476, 9.358, 5.928], [0.119, 4.393, 5.77], [10.071, 3.192, 6.765], [9.054, 1.314, 12.912], [9.642, 1.796, 6.052], [0.574, 0.648, 8.552], [3.393, 9.818, 11.904], [0.984, 2.263, 10.526], [6.98, 4.099, 12.901], [8.234, 5.179, 7.666], [7.724, 8.939, 11.894], [5.866, 0.78, 7.555], [6.615, 5.526, 21.689], [2.632, 2.845, 19.121], [4.866, 6.639, 21.398], [7.289, 9.22, 16.455], [6.613, 4.153, 23.161], [4.548, 3.203, 19.265], [1.367, 2.862, 22.789], [6.636, 0.249, 19.627], [3.116, 4.153, 23.16], [7.305, 2.686, 18.953], [8.366, 8.113, 22.785], [0.045, 3.319, 16.538], [1.368, 9.368, 21.202], [10.006, 0.807, 19.604], [8.426, 4.278, 18.862], [10.437, 3.274, 18.644], [3.114, 5.526, 21.687], [3.115, 9.403, 23.161], [10.116, 0.279, 21.685], [10.116, 4.156, 23.162], [3.116, 1.712, 23.216], [6.616, 6.962, 23.214], [2.037, 8.551, 18.593], [1.367, 4.117, 21.205], [5.63, 6.959, 15.193], [6.973, 5.631, 19.407], [9.3, 9.013, 15.637], [0.486, 6.376, 13.26], [8.623, 4.175, 16.829], [8.364, 4.117, 21.206], [8.366, 2.862, 22.789], [3.849, 7.942, 19.132], [10.116, 1.714, 23.213], [3.115, 6.962, 23.212], [4.866, 1.391, 21.399], [10.116, 6.965, 23.213], [6.305, 8.088, 19.381], [2.857, 8.833, 16.861], [6.791, 7.16, 16.827], [8.364, 9.367, 21.201], [5.598, 5.047, 14.998], [0.744, 9.968, 17.87], [1.642, 4.495, 17.051], [5.072, 4.434, 17.927], [8.365, 6.642, 21.398], [3.308, 5.286, 19.6], [8.427, 9.46, 18.086], [1.321, 1.324, 18.775], [2.923, 0.03, 19.482], [4.25, 6.54, 16.614], [0.145, -0.016, 16.037], [6.615, 0.276, 21.688], [1.348, 1.722, 16.758], [1.178, 6.87, 18.461], [10.115, 9.405, 23.155], [1.367, 8.112, 22.785], [4.865, 9.364, 21.204], [1.367, 1.394, 21.398], [8.259, 0.963, 18.559], [1.389, 4.928, 18.975], [4.867, 4.115, 21.203], [6.616, 1.712, 23.215], [6.616, 9.403, 23.16], [4.866, 8.11, 22.787], [5.409, 9.268, 17.214], [8.365, 1.393, 21.397], [3.115, 0.277, 21.689], [5.225, 6.597, 18.381], [1.365, 6.642, 21.396], [4.969, 9.734, 19.05], [10.115, 5.528, 21.689], [4.867, 2.861, 22.787], [1.85, 9.971, 14.907], [5.674, 6.515, 12.718], [6.835, 0.769, 16.577], [1.463, 10.438, 12.759], [8.89, 8.119, 13.708], [0.249, 4.127, 14.7], [6.818, 8.73, 14.523], [3.73, 4.448, 16.014], [4.747, 1.417, 18.071], [8.319, 7.704, 19.373], [8.17, 6.152, 11.713], [7.108, 3.545, 15.115], [9.354, 1.442, 16.714], [7.751, 6.278, 14.229], [5.516, 9.228, 12.758], [4.42, 5.381, 11.548], [9.868, 5.611, 19.601], [6.284, 2.032, 11.924]]}, "notes_on_the_results": {"known_limit": "Where our DFT code holds a lanthanide's 4f shell in the core, it uses pslibrary's PAW files with an added f projector. That projector was set by agreement with VASP, so a repeat in VASP isn't wholly independent. "}, "run_times": ["melt and quench of 2 cells with the learned potential PET-MAD, 64 runs (162 atoms): 2,277 to 5,205 s each on 4 vCPUs (AMD EPYC, Intel Xeon).", "r²SCAN relaxation in our DFT code, 122 runs (162 atoms): 187 to 1,549 s each on 16 vCPUs (AMD EPYC, Intel Xeon).", "HSE06 single point in our DFT code, 3 runs (162 atoms): 560 to 1,473 s each on 16 vCPUs (AMD EPYC, Intel Xeon)."]}